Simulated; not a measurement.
{"material": "amorphous Ga₀.₇Y₀.₃O₁.₅ on GaN", "family": "amorphous insulators on GaN and silicon carbide", "design": {"channel": "GaN", "host": "Ga", "guest": "Y", "share": 0.3, "nitrogen": 0}, "what": "one periodic stack of amorphous Ga₀.₇Y₀.₃O₁.₅ and GaN(0001), with two interfaces", "formula": "Ga155Y15H18N120O84", "method": "Quenched from the melt with the learned potential PET-MAD, and partly relaxed in r²SCAN with the channel's inner planes held. The barriers use this stack's line-up, HSE06 edges for the channel, and dielectric-dependent PBE0 edges for the vibrating glass. The channel is two mirrored halves, whose backs are capped with hydrogen and face each other across a gap.", "check_against_measurements": {"summary": "Barriers for holes were compared with 18 photoemission values from three groups, mostly of simple oxides on GaN. A change of insulator within one group's values was 0.63 eV off, against 1.03 eV for predicting no change, but among the metal oxides alone it was hardly better than predicting no change. Barriers for electrons failed the same check (1.6 eV off, no better than no change), and oxynitrides, the interface's own dipole and the other properties are unchecked.", "properties": {"barrier for holes": {"bar": "missed, with an error in a change of 0.63 eV, where 0.5 was allowed and predicting no change gives 1.03", "least_change_taken_as_resolved": "0.65 eV"}}, "failed": {"barrier for electrons": "an error in a change of 1.63 eV, against a bar of 0.50 and 1.60 for predicting no change"}}, "known_limit": "Against 12 measured cases on GaN and SiC, ten of this method's conduction edges were within about 0.8 eV, as often high as low. MgO's was about 3 eV too low, and that of an oxide of Al and Ti 1.5 eV too high. So a change in the barrier for electrons between insulators was no better than predicting none.", "caveats": ["By our own rule, a cell is partly crystallised if its cations' strongest Bragg peak is over half a perfect crystal's. Glassy ones have 0.15 to 0.4 of it, and some lie between.", "The hybrid's gaps of these glasses can miss those of real films by about 2 eV either way. Silica's is 9.9 eV against a measured 8.9 (Afanas'ev and Stesmans, 2000), and MgO's barriers on GaN are 2.3 eV for holes and 0.1 for electrons, against a measured 1.2 and 2.8 (Supardan and colleagues, 2019)."], "against_photoemission": "This very pair wasn't compared. In the check's Ga₂O₃ on GaN, the insulator's conduction edge over the channel's valence edge is 0.38 eV below one group's measured value, and the barrier for holes is within 0.1 eV of one group's measured value. This design may miss by another amount.", "quench_ps": 13.8, "partly_crystallised": false, "strongest_bragg_peak_of_the_cations": 0.352, "barriers_ev": {"electrons": 0.648, "holes": 1.408}, "r2scan_gap_at_one_k_point_ev": 2.315, "largest_force_left_ev_angstrom": 0.048, "structure_from_learned_potential": {"lattice_angstrom": [[9.567, 5.524, 0.0], [-9.567, 5.524, 0.0], [0.0, 0.0, 46.97]], "sites_fractional": [["Ga", 0.9949, 0.4993, 0.5959], ["Ga", 0.1644, 0.8342, 0.6009], ["Ga", 0.0008, 0.9984, 0.5946], ["Ga", 0.1652, 0.3346, 0.5934], ["Ga", 0.3315, 0.6622, 0.6008], ["Ga", 0.3303, 0.1667, 0.5963], ["Ga", 0.5033, 0.5033, 0.5987], ["Ga", 0.6722, 0.8338, 0.5976], ["Ga", 0.5017, 0.9995, 0.5993], ["Ga", 0.6677, 0.3315, 0.5967], ["Ga", 0.8327, 0.6617, 0.5977], ["Ga", 0.832, 0.1658, 0.5964], ["N", 0.1674, 0.6686, 0.5857], ["N", 0.3325, 0.9979, 0.5853], ["N", 0.1657, 0.167, 0.5819], ["N", 0.3367, 0.5022, 0.5839], ["N", 0.4993, 0.8297, 0.5862], ["N", 0.5008, 0.3342, 0.5843], ["N", 0.6687, 0.6662, 0.5835], ["N", 0.8348, 0.0011, 0.5827], ["N", 0.6643, 0.1639, 0.5833], ["N", 0.8305, 0.4973, 0.5825], ["N", 0.9997, 0.8293, 0.5841], ["N", 0.9963, 0.3337, 0.5825], ["Ga", 0.1677, 0.6679, 0.5433], ["Ga", 0.3331, 0.999, 0.5431], ["Ga", 0.1668, 0.1666, 0.541], ["Ga", 0.3352, 0.5018, 0.5423], ["Ga", 0.4997, 0.8326, 0.5434], ["Ga", 0.5004, 0.3341, 0.5425], ["Ga", 0.667, 0.6665, 0.5424], ["Ga", 0.8331, 0.0, 0.5417], ["Ga", 0.6659, 0.166, 0.5421], ["Ga", 0.8328, 0.4997, 0.5416], ["Ga", 0.0003, 0.8319, 0.5424], ["Ga", 0.9987, 0.3331, 0.5414], ["N", 0.0, 0.5, 0.5284], ["N", 0.1667, 0.8333, 0.5284], ["N", 0.0, 0.0, 0.5284], ["N", 0.1667, 0.3333, 0.5284], ["N", 0.3333, 0.6667, 0.5284], ["N", 0.3333, 0.1667, 0.5284], ["N", 0.5, 0.5, 0.5284], ["N", 0.6667, 0.8333, 0.5284], ["N", 0.5, 0.0, 0.5284], ["N", 0.6667, 0.3333, 0.5284], ["N", 0.8333, 0.6667, 0.5284], ["N", 0.8333, 0.1667, 0.5284], ["Ga", 0.0, 0.5, 0.4868], ["Ga", 0.1667, 0.8333, 0.4868], ["Ga", 0.0, 0.0, 0.4868], ["Ga", 0.1667, 0.3333, 0.4868], ["Ga", 0.3333, 0.6667, 0.4868], ["Ga", 0.3333, 0.1667, 0.4868], ["Ga", 0.5, 0.5, 0.4868], ["Ga", 0.6667, 0.8333, 0.4868], ["Ga", 0.5, 0.0, 0.4868], ["Ga", 0.6667, 0.3333, 0.4868], ["Ga", 0.8333, 0.6667, 0.4868], ["Ga", 0.8333, 0.1667, 0.4868], ["N", 0.1667, 0.6667, 0.4731], ["N", 0.3333, 1.0, 0.4731], ["N", 0.1667, 0.1667, 0.4731], ["N", 0.3333, 0.5, 0.4731], ["N", 0.5, 0.8333, 0.4731], ["N", 0.5, 0.3333, 0.4731], ["N", 0.6667, 0.6667, 0.4731], ["N", 0.8333, 1.0, 0.4731], ["N", 0.6667, 0.1667, 0.4731], ["N", 0.8333, 0.5, 0.4731], ["N", 0.0, 0.8333, 0.4731], ["N", 1.0, 0.3333, 0.4731], ["Ga", 0.1667, 0.6667, 0.4315], ["Ga", 0.3333, 1.0, 0.4315], ["Ga", 0.1667, 0.1667, 0.4315], ["Ga", 0.3333, 0.5, 0.4315], ["Ga", 0.5, 0.8333, 0.4315], ["Ga", 0.5, 0.3333, 0.4315], ["Ga", 0.6667, 0.6667, 0.4315], ["Ga", 0.8333, 1.0, 0.4315], ["Ga", 0.6667, 0.1667, 0.4315], ["Ga", 0.8333, 0.5, 0.4315], ["Ga", 0.0, 0.8333, 0.4315], ["Ga", 1.0, 0.3333, 0.4315], ["N", 0.0, 0.5, 0.4178], ["N", 0.1667, 0.8333, 0.4178], ["N", 0.0, 0.0, 0.4178], ["N", 0.1667, 0.3333, 0.4178], ["N", 0.3333, 0.6667, 0.4178], ["N", 0.3333, 0.1667, 0.4178], ["N", 0.5, 0.5, 0.4178], ["N", 0.6667, 0.8333, 0.4178], ["N", 0.5, 0.0, 0.4178], ["N", 0.6667, 0.3333, 0.4178], ["N", 0.8333, 0.6667, 0.4178], ["N", 0.8333, 0.1667, 0.4178], ["Ga", 0.0, 0.5, 0.3762], ["Ga", 0.1667, 0.8333, 0.3762], ["Ga", 0.0, 0.0, 0.3762], ["Ga", 0.1667, 0.3333, 0.3762], ["Ga", 0.3333, 0.6667, 0.3762], ["Ga", 0.3333, 0.1667, 0.3762], ["Ga", 0.5, 0.5, 0.3762], ["Ga", 0.6667, 0.8333, 0.3762], ["Ga", 0.5, 0.0, 0.3762], ["Ga", 0.6667, 0.3333, 0.3762], ["Ga", 0.8333, 0.6667, 0.3762], ["Ga", 0.8333, 0.1667, 0.3762], ["N", 0.1667, 0.6667, 0.3625], ["N", 0.3333, 1.0, 0.3625], ["N", 0.1667, 0.1667, 0.3625], ["N", 0.3333, 0.5, 0.3625], ["N", 0.5, 0.8333, 0.3625], ["N", 0.5, 0.3333, 0.3625], ["N", 0.6667, 0.6667, 0.3625], ["N", 0.8333, 1.0, 0.3625], ["N", 0.6667, 0.1667, 0.3625], ["N", 0.8333, 0.5, 0.3625], ["N", 0.0, 0.8333, 0.3625], ["N", 1.0, 0.3333, 0.3625], ["H", 0.3333, 1.0, 0.3408], ["H", 0.1667, 0.1667, 0.3408], ["H", 0.3333, 0.5, 0.3408], ["H", 0.5, 0.8333, 0.3408], ["H", 0.6667, 0.6667, 0.3408], ["H", 0.6667, 0.1667, 0.3408], ["H", 0.8333, 0.5, 0.3408], ["H", 0.0, 0.8333, 0.3408], ["H", 1.0, 0.3333, 0.3408], ["Ga", 0.0017, 0.4967, 0.0019], ["Ga", 0.169, 0.8324, 0.002], ["Ga", 0.0002, 0.9966, 0.0007], ["Ga", 0.1667, 0.3285, 0.9993], ["Ga", 0.3325, 0.6624, 0.9991], ["Ga", 0.3431, 0.1664, 0.9974], ["Ga", 0.504, 0.5018, 0.9986], ["Ga", 0.6668, 0.8356, 0.0], ["Ga", 0.4971, 0.9938, 0.0007], ["Ga", 0.671, 0.3356, 0.0], ["Ga", 0.8339, 0.6678, 0.0031], ["Ga", 0.8334, 0.1633, 0.0016], ["N", 0.1682, 0.6634, 0.0144], ["N", 0.3359, 0.0014, 0.0138], ["N", 0.1738, 0.1649, 0.0121], ["N", 0.334, 0.4961, 0.0123], ["N", 0.4975, 0.8288, 0.0141], ["N", 0.5025, 0.3343, 0.0128], ["N", 0.6652, 0.6679, 0.0141], ["N", 0.8351, 0.9991, 0.0147], ["N", 0.6646, 0.1647, 0.0131], ["N", 0.8355, 0.4989, 0.0145], ["N", 0.0028, 0.8327, 0.015], ["N", 0.0018, 0.3296, 0.0142], ["Ga", 0.1674, 0.6663, 0.0556], ["Ga", 0.334, 0.0011, 0.0553], ["Ga", 0.1684, 0.1666, 0.0544], ["Ga", 0.3336, 0.4996, 0.0545], ["Ga", 0.4996, 0.8324, 0.0553], ["Ga", 0.4998, 0.3334, 0.0546], ["Ga", 0.6656, 0.6668, 0.0554], ["Ga", 0.8335, 0.9995, 0.0557], ["Ga", 0.6662, 0.1665, 0.0551], ["Ga", 0.8335, 0.4994, 0.0558], ["Ga", 0.0007, 0.8337, 0.056], ["Ga", 0.0007, 0.3327, 0.0556], ["N", 0.0, 0.5, 0.0689], ["N", 0.1667, 0.8333, 0.0689], ["N", 0.0, 0.0, 0.0689], ["N", 0.1667, 0.3333, 0.0689], ["N", 0.3333, 0.6667, 0.0689], ["N", 0.3333, 0.1667, 0.0689], ["N", 0.5, 0.5, 0.0689], ["N", 0.6667, 0.8333, 0.0689], ["N", 0.5, 0.0, 0.0689], ["N", 0.6667, 0.3333, 0.0689], ["N", 0.8333, 0.6667, 0.0689], ["N", 0.8333, 0.1667, 0.0689], ["Ga", 0.0, 0.5, 0.1106], ["Ga", 0.1667, 0.8333, 0.1106], ["Ga", 0.0, 0.0, 0.1106], ["Ga", 0.1667, 0.3333, 0.1106], ["Ga", 0.3333, 0.6667, 0.1106], ["Ga", 0.3333, 0.1667, 0.1106], ["Ga", 0.5, 0.5, 0.1106], ["Ga", 0.6667, 0.8333, 0.1106], ["Ga", 0.5, 0.0, 0.1106], ["Ga", 0.6667, 0.3333, 0.1106], ["Ga", 0.8333, 0.6667, 0.1106], ["Ga", 0.8333, 0.1667, 0.1106], ["N", 0.1667, 0.6667, 0.1242], ["N", 0.3333, 1.0, 0.1242], ["N", 0.1667, 0.1667, 0.1242], ["N", 0.3333, 0.5, 0.1242], ["N", 0.5, 0.8333, 0.1242], ["N", 0.5, 0.3333, 0.1242], ["N", 0.6667, 0.6667, 0.1242], ["N", 0.8333, 1.0, 0.1242], ["N", 0.6667, 0.1667, 0.1242], ["N", 0.8333, 0.5, 0.1242], ["N", 0.0, 0.8333, 0.1242], ["N", 1.0, 0.3333, 0.1242], ["Ga", 0.1667, 0.6667, 0.1659], ["Ga", 0.3333, 1.0, 0.1659], ["Ga", 0.1667, 0.1667, 0.1659], ["Ga", 0.3333, 0.5, 0.1659], ["Ga", 0.5, 0.8333, 0.1659], ["Ga", 0.5, 0.3333, 0.1659], ["Ga", 0.6667, 0.6667, 0.1659], ["Ga", 0.8333, 1.0, 0.1659], ["Ga", 0.6667, 0.1667, 0.1659], ["Ga", 0.8333, 0.5, 0.1659], ["Ga", 0.0, 0.8333, 0.1659], ["Ga", 1.0, 0.3333, 0.1659], ["N", 0.0, 0.5, 0.1795], ["N", 0.1667, 0.8333, 0.1795], ["N", 0.0, 0.0, 0.1795], ["N", 0.1667, 0.3333, 0.1795], ["N", 0.3333, 0.6667, 0.1795], ["N", 0.3333, 0.1667, 0.1795], ["N", 0.5, 0.5, 0.1795], ["N", 0.6667, 0.8333, 0.1795], ["N", 0.5, 0.0, 0.1795], ["N", 0.6667, 0.3333, 0.1795], ["N", 0.8333, 0.6667, 0.1795], ["N", 0.8333, 0.1667, 0.1795], ["Ga", 0.0, 0.5, 0.2212], ["Ga", 0.1667, 0.8333, 0.2212], ["Ga", 0.0, 0.0, 0.2212], ["Ga", 0.1667, 0.3333, 0.2212], ["Ga", 0.3333, 0.6667, 0.2212], ["Ga", 0.3333, 0.1667, 0.2212], ["Ga", 0.5, 0.5, 0.2212], ["Ga", 0.6667, 0.8333, 0.2212], ["Ga", 0.5, 0.0, 0.2212], ["Ga", 0.6667, 0.3333, 0.2212], ["Ga", 0.8333, 0.6667, 0.2212], ["Ga", 0.8333, 0.1667, 0.2212], ["N", 0.1667, 0.6667, 0.2348], ["N", 0.3333, 1.0, 0.2348], ["N", 0.1667, 0.1667, 0.2348], ["N", 0.3333, 0.5, 0.2348], ["N", 0.5, 0.8333, 0.2348], ["N", 0.5, 0.3333, 0.2348], ["N", 0.6667, 0.6667, 0.2348], ["N", 0.8333, 1.0, 0.2348], ["N", 0.6667, 0.1667, 0.2348], ["N", 0.8333, 0.5, 0.2348], ["N", 0.0, 0.8333, 0.2348], ["N", 1.0, 0.3333, 0.2348], ["H", 0.3333, 1.0, 0.2565], ["H", 0.1667, 0.1667, 0.2565], ["H", 0.3333, 0.5, 0.2565], ["H", 0.5, 0.8333, 0.2565], ["H", 0.6667, 0.6667, 0.2565], ["H", 0.6667, 0.1667, 0.2565], ["H", 0.8333, 0.5, 0.2565], ["H", 0.0, 0.8333, 0.2565], ["H", 1.0, 0.3333, 0.2565], ["O", 0.5853, 0.7285, 0.8128], ["O", 0.6031, 0.6985, 0.6867], ["O", 0.8298, 0.3978, 0.8666], ["O", 0.6492, 0.9356, 0.859], ["Ga", 0.1933, 0.3985, 0.8146], ["Ga", 0.6296, 0.9098, 0.8208], ["Ga", 0.6051, 0.8333, 0.8912], ["O", 0.0607, 0.4165, 0.7477], ["Y", 0.1739, 0.6742, 0.8094], ["Y", 0.3786, 0.5922, 0.6858], ["Ga", 0.1741, 0.209, 0.6522], ["O", 0.8025, 0.3008, 0.684], ["Ga", 0.7555, 0.8493, 0.7034], ["Ga", 0.2401, 0.9302, 0.7543], ["Ga", 0.2509, 0.188, 0.709], ["O", 0.4291, 0.0054, 0.7402], ["O", 0.7817, 0.0146, 0.7959], ["Ga", 0.1334, 0.3491, 0.8815], ["O", 0.2409, 0.3403, 0.8464], ["O", 0.3024, 0.6293, 0.6402], ["Ga", 0.2802, 0.7163, 0.8847], ["O", 0.7231, 0.838, 0.6353], ["O", 0.0198, 0.1396, 0.6756], ["Ga", 0.7004, 0.6732, 0.6551], ["Ga", 0.5643, 0.147, 0.8124], ["Y", 0.3481, 0.9367, 0.6723], ["Y", 0.7379, 0.5217, 0.876], ["O", 0.295, 0.5666, 0.7958], ["O", 0.5576, 0.4716, 0.8489], ["O", 0.4886, 0.9758, 0.9607], ["Y", 0.6069, 0.2219, 0.7277], ["O", 0.6246, 0.1401, 0.9176], ["O", 0.958, 0.6435, 0.7935], ["Ga", 0.8414, 0.4821, 0.661], ["O", 0.9822, 0.3264, 0.9082], ["O", 0.2567, 0.7694, 0.7656], ["Y", 0.1665, 0.1364, 0.9351], ["O", 0.722, 0.1777, 0.8334], ["O", 0.9976, 0.9873, 0.9622], ["O", 0.5503, 0.2379, 0.7805], ["Y", 0.4984, 0.3292, 0.6621], ["Ga", 0.6668, 0.0251, 0.9435], ["O", 0.6522, 0.5441, 0.788], ["O", 0.1548, 0.8634, 0.8188], ["Ga", 0.3861, 0.2356, 0.7694], ["Ga", 0.6738, 0.1667, 0.6571], ["O", 0.7518, 0.007, 0.688], ["Ga", 0.6749, 0.5134, 0.9422], ["O", 0.9567, 0.6001, 0.6927], ["O", 0.6755, 0.8688, 0.9618], ["O", 0.8303, 0.6688, 0.9643], ["O", 0.6775, 0.3249, 0.6366], ["O", 0.4395, 0.7929, 0.9095], ["Ga", 0.0523, 0.906, 0.662], ["O", 0.2521, 0.5404, 0.8885], ["O", 0.9796, 0.4862, 0.6357], ["O", 0.5623, 0.3693, 0.9092], ["O", 0.3163, 0.1865, 0.6349], ["O", 0.3549, 0.5487, 0.7327], ["Y", 0.1266, 0.6253, 0.7207], ["Ga", 0.9393, 0.8512, 0.7469], ["Ga", 0.7495, 0.988, 0.7572], ["O", 0.3306, 0.6602, 0.9595], ["Y", 0.9461, 0.2322, 0.7051], ["O", 0.2965, 0.8034, 0.8516], ["O", 0.6885, 0.4949, 0.6824], ["O", 0.8278, 0.1719, 0.9621], ["O", 0.1472, 0.3375, 0.6324], ["O", 0.7456, 0.9842, 0.9118], ["O", 0.0022, 0.9758, 0.9063], ["O", 0.2317, 0.065, 0.7735], ["O", 0.5293, 0.5222, 0.638], ["Ga", 0.6531, 0.6146, 0.824], ["O", 0.3655, 0.1664, 0.956], ["O", 0.7708, 0.4473, 0.7411], ["Ga", 0.5376, 0.2245, 0.9351], ["O", 0.5073, 0.9561, 0.8013], ["O", 0.7869, 0.1672, 0.7465], ["O", 0.1624, 0.8522, 0.6412], ["O", 0.8094, 0.1401, 0.6355], ["O", 0.8337, 0.3669, 0.793], ["Ga", 0.8745, 0.3619, 0.8315], ["Y", 0.8235, 0.8415, 0.9332], ["Ga", 0.803, 0.5801, 0.713], ["O", 0.9759, 0.9654, 0.8349], ["Ga", 0.9637, 0.0534, 0.8034], ["O", 0.8263, 0.6836, 0.841], ["O", 0.5229, 0.1533, 0.6838], ["O", 0.3338, 0.3681, 0.7778], ["Y", 0.4929, 0.6051, 0.7714], ["O", 0.4384, 0.1349, 0.8398], ["O", 0.8781, 0.8262, 0.6781], ["Ga", 0.0373, 0.0414, 0.8699], ["O", 0.019, 0.0146, 0.634], ["O", 0.3116, 0.7532, 0.6967], ["O", 0.1265, 0.4584, 0.689], ["Y", 0.0096, 0.6553, 0.9389], ["O", 0.2182, 0.0603, 0.8711], ["O", 0.5756, 0.8326, 0.7534], ["Ga", 0.9673, 0.7981, 0.815], ["O", 0.8244, 0.6248, 0.9153], ["Ga", 0.4495, 0.8848, 0.7639], ["Ga", 0.8502, 0.0123, 0.654], ["Y", 0.3849, 0.2874, 0.867], ["O", 0.8298, 0.6331, 0.6367], ["O", 0.1814, 0.823, 0.9634], ["O", 0.1307, 0.2217, 0.7298], ["Y", 0.7817, 0.168, 0.8814], ["O", 0.6716, 0.3578, 0.9604], ["O", 0.6122, 0.6814, 0.9047], ["O", 0.1441, 0.3102, 0.9595], ["O", 0.2024, 0.0242, 0.6876], ["O", 0.0774, 0.8177, 0.7351], ["Ga", 0.9231, 0.2953, 0.7721], ["O", 0.9367, 0.8904, 0.7844], ["O", 0.1949, 0.761, 0.9128], ["Y", 0.3971, 0.5565, 0.9252], ["O", 0.5128, 0.011, 0.6386], ["O", 0.3124, 0.3296, 0.6809], ["O", 0.7727, 0.7072, 0.7321], ["Ga", 0.989, 0.3224, 0.9462], ["O", 0.9979, 0.481, 0.9623], ["O", 0.5211, 0.5153, 0.9587], ["O", 0.8734, 0.971, 0.7338], ["O", 0.2628, 0.316, 0.9042], ["O", 0.039, 0.2419, 0.7934], ["O", 0.4191, 0.2544, 0.7294], ["Ga", 0.1272, 0.4781, 0.6503], ["Ga", 0.7904, 0.5026, 0.7786], ["Ga", 0.2773, 0.9659, 0.8467], ["O", 0.0665, 0.4576, 0.8298], ["Ga", 0.2186, 0.3862, 0.749], ["Ga", 0.3328, 0.8177, 0.9431], ["O", 0.9852, 0.1779, 0.8672]]}, "structure_after_r2scan": {"lattice_angstrom": [[9.567, 5.524, 0.0], [-9.567, 5.524, 0.0], [0.0, 0.0, 46.97]], "sites_fractional": [["Ga", 0.995, 0.5006, 0.5958], ["Ga", 0.1647, 0.8355, 0.6007], ["Ga", 0.0011, 0.9999, 0.5947], ["Ga", 0.1654, 0.3356, 0.5934], ["Ga", 0.3317, 0.6632, 0.6006], ["Ga", 0.3308, 0.1684, 0.5963], ["Ga", 0.5037, 0.5047, 0.5984], ["Ga", 0.6725, 0.8351, 0.5975], ["Ga", 0.5019, 0.0009, 0.5991], ["Ga", 0.6679, 0.3328, 0.5966], ["Ga", 0.8329, 0.6633, 0.5975], ["Ga", 0.8321, 0.1671, 0.5963], ["N", 0.1675, 0.6698, 0.5856], ["N", 0.3326, 0.9994, 0.5852], ["N", 0.166, 0.1682, 0.5819], ["N", 0.3368, 0.5031, 0.5838], ["N", 0.4996, 0.831, 0.5861], ["N", 0.5013, 0.3355, 0.5842], ["N", 0.6692, 0.6679, 0.5834], ["N", 0.8352, 0.0025, 0.5827], ["N", 0.6648, 0.1654, 0.5832], ["N", 0.8309, 0.4988, 0.5825], ["N", 0.0002, 0.831, 0.5841], ["N", 0.9966, 0.3349, 0.5825], ["Ga", 0.1677, 0.6681, 0.5432], ["Ga", 0.3331, 0.9992, 0.5431], ["Ga", 0.1669, 0.1668, 0.5411], ["Ga", 0.3352, 0.5019, 0.5423], ["Ga", 0.4996, 0.8327, 0.5434], ["Ga", 0.5004, 0.3342, 0.5425], ["Ga", 0.6671, 0.6667, 0.5423], ["Ga", 0.8332, 0.0002, 0.5417], ["Ga", 0.6659, 0.1662, 0.5421], ["Ga", 0.8328, 0.4999, 0.5416], ["Ga", 0.0004, 0.8322, 0.5424], ["Ga", 0.9987, 0.3333, 0.5414], ["N", 0.0, 0.5, 0.5284], ["N", 0.1667, 0.8333, 0.5284], ["N", 0.0, 0.0, 0.5284], ["N", 0.1667, 0.3333, 0.5284], ["N", 0.3333, 0.6667, 0.5284], ["N", 0.3333, 0.1667, 0.5284], ["N", 0.5, 0.5, 0.5284], ["N", 0.6667, 0.8333, 0.5284], ["N", 0.5, 0.0, 0.5284], ["N", 0.6667, 0.3333, 0.5284], ["N", 0.8333, 0.6667, 0.5284], ["N", 0.8333, 0.1667, 0.5284], ["Ga", 0.0, 0.5, 0.4868], ["Ga", 0.1667, 0.8333, 0.4868], ["Ga", 0.0, 0.0, 0.4868], ["Ga", 0.1667, 0.3333, 0.4868], ["Ga", 0.3333, 0.6667, 0.4868], ["Ga", 0.3333, 0.1667, 0.4868], ["Ga", 0.5, 0.5, 0.4868], ["Ga", 0.6667, 0.8333, 0.4868], ["Ga", 0.5, 0.0, 0.4868], ["Ga", 0.6667, 0.3333, 0.4868], ["Ga", 0.8333, 0.6667, 0.4868], ["Ga", 0.8333, 0.1667, 0.4868], ["N", 0.1667, 0.6667, 0.4731], ["N", 0.3333, 1.0, 0.4731], ["N", 0.1667, 0.1667, 0.4731], ["N", 0.3333, 0.5, 0.4731], ["N", 0.5, 0.8333, 0.4731], ["N", 0.5, 0.3333, 0.4731], ["N", 0.6667, 0.6667, 0.4731], ["N", 0.8333, 1.0, 0.4731], ["N", 0.6667, 0.1667, 0.4731], ["N", 0.8333, 0.5, 0.4731], ["N", 0.0, 0.8333, 0.4731], ["N", 1.0, 0.3333, 0.4731], ["Ga", 0.1667, 0.6667, 0.4315], ["Ga", 0.3333, 1.0, 0.4315], ["Ga", 0.1667, 0.1667, 0.4315], ["Ga", 0.3333, 0.5, 0.4315], ["Ga", 0.5, 0.8333, 0.4315], ["Ga", 0.5, 0.3333, 0.4315], ["Ga", 0.6667, 0.6667, 0.4315], ["Ga", 0.8333, 1.0, 0.4315], ["Ga", 0.6667, 0.1667, 0.4315], ["Ga", 0.8333, 0.5, 0.4315], ["Ga", 0.0, 0.8333, 0.4315], ["Ga", 1.0, 0.3333, 0.4315], ["N", 0.0, 0.5, 0.4178], ["N", 0.1667, 0.8333, 0.4178], ["N", 0.0, 0.0, 0.4178], ["N", 0.1667, 0.3333, 0.4178], ["N", 0.3333, 0.6667, 0.4178], ["N", 0.3333, 0.1667, 0.4178], ["N", 0.5, 0.5, 0.4178], ["N", 0.6667, 0.8333, 0.4178], ["N", 0.5, 0.0, 0.4178], ["N", 0.6667, 0.3333, 0.4178], ["N", 0.8333, 0.6667, 0.4178], ["N", 0.8333, 0.1667, 0.4178], ["Ga", 0.0, 0.5, 0.3762], ["Ga", 0.1667, 0.8333, 0.3762], ["Ga", 0.0, 0.0, 0.3762], ["Ga", 0.1667, 0.3333, 0.3762], ["Ga", 0.3333, 0.6667, 0.3762], ["Ga", 0.3333, 0.1667, 0.3762], ["Ga", 0.5, 0.5, 0.3762], ["Ga", 0.6667, 0.8333, 0.3762], ["Ga", 0.5, 0.0, 0.3762], ["Ga", 0.6667, 0.3333, 0.3762], ["Ga", 0.8333, 0.6667, 0.3762], ["Ga", 0.8333, 0.1667, 0.3762], ["N", 0.1667, 0.6667, 0.3625], ["N", 0.3333, 1.0, 0.3625], ["N", 0.1667, 0.1667, 0.3625], ["N", 0.3333, 0.5, 0.3625], ["N", 0.5, 0.8333, 0.3625], ["N", 0.5, 0.3333, 0.3625], ["N", 0.6667, 0.6667, 0.3625], ["N", 0.8333, 1.0, 0.3625], ["N", 0.6667, 0.1667, 0.3625], ["N", 0.8333, 0.5, 0.3625], ["N", 0.0, 0.8333, 0.3625], ["N", 1.0, 0.3333, 0.3625], ["H", 0.3333, 1.0, 0.3408], ["H", 0.1667, 0.1667, 0.3408], ["H", 0.3333, 0.5, 0.3408], ["H", 0.5, 0.8333, 0.3408], ["H", 0.6667, 0.6667, 0.3408], ["H", 0.6667, 0.1667, 0.3408], ["H", 0.8333, 0.5, 0.3408], ["H", 0.0, 0.8333, 0.3408], ["H", 1.0, 0.3333, 0.3408], ["Ga", 0.0007, 0.498, 0.0017], ["Ga", 0.1677, 0.8333, 0.0018], ["Ga", 0.999, 0.9975, 0.0004], ["Ga", 0.1649, 0.3293, 0.999], ["Ga", 0.3314, 0.6634, 0.9988], ["Ga", 0.3416, 0.1675, 0.9972], ["Ga", 0.5026, 0.5031, 0.9985], ["Ga", 0.6655, 0.8367, 0.9998], ["Ga", 0.4957, 0.9945, 0.0005], ["Ga", 0.6696, 0.337, 0.9998], ["Ga", 0.8326, 0.6691, 0.003], ["Ga", 0.8318, 0.1642, 0.0014], ["N", 0.1675, 0.6644, 0.0143], ["N", 0.3348, 0.0025, 0.0137], ["N", 0.1725, 0.166, 0.012], ["N", 0.3326, 0.497, 0.0121], ["N", 0.4963, 0.8298, 0.0139], ["N", 0.5013, 0.3355, 0.0126], ["N", 0.664, 0.6691, 0.014], ["N", 0.8342, 0.0003, 0.0145], ["N", 0.6632, 0.1658, 0.0129], ["N", 0.8344, 0.5001, 0.0143], ["N", 0.0019, 0.8337, 0.0149], ["N", 0.0003, 0.3305, 0.0141], ["Ga", 0.1674, 0.6664, 0.0555], ["Ga", 0.3339, 0.0013, 0.0552], ["Ga", 0.1682, 0.1667, 0.0543], ["Ga", 0.3334, 0.4998, 0.0544], ["Ga", 0.4994, 0.8325, 0.0552], ["Ga", 0.4996, 0.3335, 0.0545], ["Ga", 0.6654, 0.6671, 0.0553], ["Ga", 0.8334, 0.9996, 0.0555], ["Ga", 0.6659, 0.1666, 0.055], ["Ga", 0.8334, 0.4997, 0.0557], ["Ga", 0.0005, 0.8338, 0.0559], ["Ga", 0.0005, 0.3328, 0.0555], ["N", 0.0, 0.5, 0.0689], ["N", 0.1667, 0.8333, 0.0689], ["N", 0.0, 0.0, 0.0689], ["N", 0.1667, 0.3333, 0.0689], ["N", 0.3333, 0.6667, 0.0689], ["N", 0.3333, 0.1667, 0.0689], ["N", 0.5, 0.5, 0.0689], ["N", 0.6667, 0.8333, 0.0689], ["N", 0.5, 0.0, 0.0689], ["N", 0.6667, 0.3333, 0.0689], ["N", 0.8333, 0.6667, 0.0689], ["N", 0.8333, 0.1667, 0.0689], ["Ga", 0.0, 0.5, 0.1106], ["Ga", 0.1667, 0.8333, 0.1106], ["Ga", 0.0, 0.0, 0.1106], ["Ga", 0.1667, 0.3333, 0.1106], ["Ga", 0.3333, 0.6667, 0.1106], ["Ga", 0.3333, 0.1667, 0.1106], ["Ga", 0.5, 0.5, 0.1106], ["Ga", 0.6667, 0.8333, 0.1106], ["Ga", 0.5, 0.0, 0.1106], ["Ga", 0.6667, 0.3333, 0.1106], ["Ga", 0.8333, 0.6667, 0.1106], ["Ga", 0.8333, 0.1667, 0.1106], ["N", 0.1667, 0.6667, 0.1242], ["N", 0.3333, 1.0, 0.1242], ["N", 0.1667, 0.1667, 0.1242], ["N", 0.3333, 0.5, 0.1242], ["N", 0.5, 0.8333, 0.1242], ["N", 0.5, 0.3333, 0.1242], ["N", 0.6667, 0.6667, 0.1242], ["N", 0.8333, 1.0, 0.1242], ["N", 0.6667, 0.1667, 0.1242], ["N", 0.8333, 0.5, 0.1242], ["N", 0.0, 0.8333, 0.1242], ["N", 1.0, 0.3333, 0.1242], ["Ga", 0.1667, 0.6667, 0.1659], ["Ga", 0.3333, 1.0, 0.1659], ["Ga", 0.1667, 0.1667, 0.1659], ["Ga", 0.3333, 0.5, 0.1659], ["Ga", 0.5, 0.8333, 0.1659], ["Ga", 0.5, 0.3333, 0.1659], ["Ga", 0.6667, 0.6667, 0.1659], ["Ga", 0.8333, 1.0, 0.1659], ["Ga", 0.6667, 0.1667, 0.1659], ["Ga", 0.8333, 0.5, 0.1659], ["Ga", 0.0, 0.8333, 0.1659], ["Ga", 1.0, 0.3333, 0.1659], ["N", 0.0, 0.5, 0.1795], ["N", 0.1667, 0.8333, 0.1795], ["N", 0.0, 0.0, 0.1795], ["N", 0.1667, 0.3333, 0.1795], ["N", 0.3333, 0.6667, 0.1795], ["N", 0.3333, 0.1667, 0.1795], ["N", 0.5, 0.5, 0.1795], ["N", 0.6667, 0.8333, 0.1795], ["N", 0.5, 0.0, 0.1795], ["N", 0.6667, 0.3333, 0.1795], ["N", 0.8333, 0.6667, 0.1795], ["N", 0.8333, 0.1667, 0.1795], ["Ga", 0.0, 0.5, 0.2212], ["Ga", 0.1667, 0.8333, 0.2212], ["Ga", 0.0, 0.0, 0.2212], ["Ga", 0.1667, 0.3333, 0.2212], ["Ga", 0.3333, 0.6667, 0.2212], ["Ga", 0.3333, 0.1667, 0.2212], ["Ga", 0.5, 0.5, 0.2212], ["Ga", 0.6667, 0.8333, 0.2212], ["Ga", 0.5, 0.0, 0.2212], ["Ga", 0.6667, 0.3333, 0.2212], ["Ga", 0.8333, 0.6667, 0.2212], ["Ga", 0.8333, 0.1667, 0.2212], ["N", 0.1667, 0.6667, 0.2348], ["N", 0.3333, 1.0, 0.2348], ["N", 0.1667, 0.1667, 0.2348], ["N", 0.3333, 0.5, 0.2348], ["N", 0.5, 0.8333, 0.2348], ["N", 0.5, 0.3333, 0.2348], ["N", 0.6667, 0.6667, 0.2348], ["N", 0.8333, 1.0, 0.2348], ["N", 0.6667, 0.1667, 0.2348], ["N", 0.8333, 0.5, 0.2348], ["N", 0.0, 0.8333, 0.2348], ["N", 1.0, 0.3333, 0.2348], ["H", 0.3333, 1.0, 0.2565], ["H", 0.1667, 0.1667, 0.2565], ["H", 0.3333, 0.5, 0.2565], ["H", 0.5, 0.8333, 0.2565], ["H", 0.6667, 0.6667, 0.2565], ["H", 0.6667, 0.1667, 0.2565], ["H", 0.8333, 0.5, 0.2565], ["H", 0.0, 0.8333, 0.2565], ["H", 1.0, 0.3333, 0.2565], ["O", 0.5785, 0.7317, 0.8126], ["O", 0.6022, 0.7007, 0.6866], ["O", 0.8219, 0.4036, 0.8666], ["O", 0.6457, 0.9409, 0.8586], ["Ga", 0.1823, 0.4044, 0.8153], ["Ga", 0.6251, 0.9138, 0.8205], ["Ga", 0.6032, 0.8375, 0.8907], ["O", 0.0532, 0.4167, 0.747], ["Y", 0.1687, 0.6817, 0.8087], ["Y", 0.3775, 0.5962, 0.6858], ["Ga", 0.1739, 0.2118, 0.6523], ["O", 0.8014, 0.3028, 0.6839], ["Ga", 0.7539, 0.8522, 0.7034], ["Ga", 0.2388, 0.9348, 0.7525], ["Ga", 0.2511, 0.194, 0.7087], ["O", 0.4279, 0.009, 0.7387], ["O", 0.778, 0.0189, 0.7959], ["Ga", 0.1286, 0.3528, 0.8817], ["O", 0.2349, 0.3456, 0.8461], ["O", 0.3013, 0.6303, 0.6399], ["Ga", 0.2774, 0.7197, 0.8843], ["O", 0.7228, 0.8407, 0.6351], ["O", 0.0183, 0.1444, 0.6755], ["Ga", 0.7005, 0.6761, 0.655], ["Ga", 0.5577, 0.1497, 0.8121], ["Y", 0.3483, 0.9411, 0.6723], ["Y", 0.7314, 0.5296, 0.8758], ["O", 0.2847, 0.5668, 0.795], ["O", 0.5519, 0.4732, 0.8481], ["O", 0.4854, 0.9761, 0.9605], ["Y", 0.608, 0.2274, 0.7269], ["O", 0.6211, 0.144, 0.9174], ["O", 0.9552, 0.6524, 0.7922], ["Ga", 0.8411, 0.4849, 0.6607], ["O", 0.9773, 0.329, 0.9081], ["O", 0.2546, 0.7752, 0.765], ["Y", 0.1635, 0.1387, 0.9347], ["O", 0.7162, 0.1837, 0.8332], ["O", 0.996, 0.9883, 0.9618], ["O", 0.5463, 0.2408, 0.7801], ["Y", 0.4985, 0.3336, 0.6622], ["Ga", 0.6632, 0.0277, 0.9431], ["O", 0.6484, 0.5506, 0.7871], ["O", 0.1493, 0.8693, 0.8189], ["Ga", 0.3849, 0.2404, 0.7682], ["Ga", 0.6735, 0.1696, 0.6569], ["O", 0.7497, 0.0089, 0.6877], ["Ga", 0.6722, 0.5166, 0.9421], ["O", 0.9576, 0.6031, 0.6921], ["O", 0.6734, 0.8713, 0.9615], ["O", 0.8276, 0.6711, 0.9642], ["O", 0.6779, 0.3278, 0.6364], ["O", 0.437, 0.796, 0.909], ["Ga", 0.0518, 0.9081, 0.6618], ["O", 0.2481, 0.5438, 0.8884], ["O", 0.9792, 0.4882, 0.6355], ["O", 0.5575, 0.3745, 0.9093], ["O", 0.3174, 0.1922, 0.6347], ["O", 0.3451, 0.5554, 0.7327], ["Y", 0.1275, 0.6263, 0.7202], ["Ga", 0.9403, 0.8587, 0.7464], ["Ga", 0.7468, 0.9916, 0.7572], ["O", 0.3288, 0.6612, 0.9591], ["Y", 0.9444, 0.2351, 0.7052], ["O", 0.2908, 0.8069, 0.8513], ["O", 0.6901, 0.5001, 0.682], ["O", 0.8243, 0.1735, 0.9619], ["O", 0.146, 0.339, 0.6323], ["O", 0.7422, 0.9877, 0.9115], ["O", 0.9964, 0.9802, 0.906], ["O", 0.2288, 0.07, 0.7712], ["O", 0.531, 0.5248, 0.6376], ["Ga", 0.6473, 0.6174, 0.8233], ["O", 0.3622, 0.1693, 0.9558], ["O", 0.7699, 0.4528, 0.7404], ["Ga", 0.5343, 0.2291, 0.9347], ["O", 0.5033, 0.9599, 0.8007], ["O", 0.7817, 0.1699, 0.7465], ["O", 0.1634, 0.8559, 0.6409], ["O", 0.8086, 0.1421, 0.6353], ["O", 0.8294, 0.375, 0.7927], ["Ga", 0.8662, 0.3691, 0.8314], ["Y", 0.821, 0.8445, 0.933], ["Ga", 0.8058, 0.587, 0.7125], ["O", 0.971, 0.9712, 0.8346], ["Ga", 0.9606, 0.0601, 0.8031], ["O", 0.8209, 0.6879, 0.8402], ["O", 0.5228, 0.1572, 0.6833], ["O", 0.3346, 0.3736, 0.7762], ["Y", 0.4853, 0.6087, 0.7713], ["O", 0.4318, 0.1383, 0.8393], ["O", 0.8775, 0.8309, 0.6779], ["Ga", 0.0321, 0.0464, 0.8697], ["O", 0.0191, 0.0172, 0.6339], ["O", 0.3108, 0.7564, 0.6959], ["O", 0.1252, 0.4604, 0.6887], ["Y", 0.0059, 0.6561, 0.9385], ["O", 0.2128, 0.0646, 0.8712], ["O", 0.5729, 0.8363, 0.753], ["Ga", 0.9622, 0.8043, 0.8145], ["O", 0.8218, 0.6282, 0.9151], ["Ga", 0.4474, 0.8903, 0.7631], ["Ga", 0.8499, 0.0149, 0.654], ["Y", 0.379, 0.2913, 0.8663], ["O", 0.8308, 0.637, 0.6365], ["O", 0.1781, 0.8223, 0.9633], ["O", 0.1302, 0.227, 0.7292], ["Y", 0.7769, 0.1726, 0.8811], ["O", 0.6681, 0.3606, 0.9603], ["O", 0.6097, 0.6841, 0.9034], ["O", 0.1395, 0.3103, 0.9593], ["O", 0.2025, 0.0312, 0.6867], ["O", 0.0754, 0.8227, 0.7336], ["Ga", 0.9161, 0.3002, 0.772], ["O", 0.935, 0.8987, 0.7838], ["O", 0.1913, 0.7626, 0.9126], ["Y", 0.3952, 0.5588, 0.9247], ["O", 0.5116, 0.0141, 0.6383], ["O", 0.3127, 0.3354, 0.6805], ["O", 0.7749, 0.7138, 0.7316], ["Ga", 0.9853, 0.3241, 0.946], ["O", 0.9959, 0.4832, 0.9621], ["O", 0.519, 0.52, 0.9586], ["O", 0.8715, 0.9772, 0.7336], ["O", 0.258, 0.3189, 0.904], ["O", 0.0346, 0.2484, 0.7931], ["O", 0.4213, 0.2607, 0.7283], ["Ga", 0.1263, 0.4795, 0.6502], ["Ga", 0.7874, 0.5106, 0.7777], ["Ga", 0.2718, 0.9695, 0.8469], ["O", 0.0585, 0.4656, 0.8297], ["Ga", 0.2131, 0.3895, 0.7491], ["Ga", 0.3294, 0.8185, 0.9429], ["O", 0.98, 0.1829, 0.8668]]}, "definitions": "The barrier for holes is the channel's valence edge less the insulator's, and that for electrons is the insulator's conduction edge less the channel's. By our own rule, the glass's valence edge passes over one filled level for every 20 anions, which in oxides usually puts it 0.2 to 0.7 eV under the highest, and with nitrogen can put it further. Its conduction edge passes over up to as many empty levels that are spread over fewer than ten atoms.", "run_times": ["r²SCAN and HSE06 on the channel's crystal (4 atoms): 11 s on 16 vCPUs (Intel Xeon).", "melt, quench and vibrations of the glass with PET-MAD, 6 runs (115 atoms): 2,493 to 2,581 s each on 4 vCPUs (AMD EPYC).", "r²SCAN relaxation of the glass in the DFT code, 6 runs (115 atoms): 159 to 598 s each on 16 vCPUs (AMD EPYC, Intel Xeon).", "levels of the glass in the DFT code, once with HSE06 and twice with dielectric-dependent PBE0, 6 runs (115 atoms): 374 to 650 s each on 16 vCPUs (AMD EPYC).", "melt and quench of the insulator on the channel with PET-MAD, 10 runs (302 atoms): 751 to 1,780 s each on 16 vCPUs (AMD EPYC, Intel Xeon).", "r²SCAN relaxation of the stack in the DFT code, 10 runs (392 atoms): 358 to 1,134 s each on 16 vCPUs (AMD EPYC, Intel Xeon)."]}